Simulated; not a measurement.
{"formula": "Mg3Rh3Si8", "space_group": "F-43m", "property": "electric field gradients and quadrupole couplings", "method": {"name": "r²SCAN", "program": "dft", "known_error": "In our tests on 74 crystals, 83 quadrupole couplings of various elements lay typically 10% from the measured ones, and within 25% four times in five, though small ones can be far off."}, "notes": ["The gradients are for atoms at rest. Vzz is the tensor's principal value of largest size. A coupling is the size of eQVzz/h, for the isotope's tabulated quadrupole moment Q (Stone, IAEA, INDC(NDS)-0833, 2021). A site's number counts its element's sites in the structure's order."], "caution": "Some of these results are doubtful; see the notes after them.", "values": {"sites": {"Mg1": {"Vzz_1e21_V_per_m2": 0.0}, "Mg2": {"Vzz_1e21_V_per_m2": 0.0}, "Mg3": {"Vzz_1e21_V_per_m2": 0.52, "asymmetry": 0.0, "Vzz_axis": "along ⟨111⟩", "isotope": "25Mg", "quadrupole_coupling_size_MHz": 2.51, "highest_NQR_line_MHz": 0.754}, "Rh": {"Vzz_1e21_V_per_m2": -1.93, "asymmetry": 0.3}, "Si1": {"Vzz_1e21_V_per_m2": 4.34, "asymmetry": 0.0}, "Si2": {"Vzz_1e21_V_per_m2": 3.56, "asymmetry": 0.17}}}, "structure": {"cell": {"a": 12.17}, "sites": [["Mg", "4a", 0, 0, 0], ["Mg", "4c", 0.25, 0.25, 0.25], ["Mg", "16e", 0.6497, 0.6497, 0.6497], ["Rh", "24f", 0.2551, 0, 0], ["Si", "16e", 0.4269, 0.4269, 0.4269], ["Si", "48h", 0.1799, 0.1799, 0.0304]], "relaxed_in": "r²SCAN", "starting_structure": "a guess, made by putting other elements into another crystal's structure, and relaxing or resizing it with learned potentials"}, "ground_state": {"method": "r²SCAN", "program": "dft", "energy_above_hull_meV_per_atom": 39, "magnetic_order": "none"}, "notes_on_the_results": {"notes": ["At Rh, Si1 and Si2, a coarser mesh of k-points may change the gradient by up to a quarter, or by 0.04 × 10²¹ V/m² where it is small.", "The remaining notes are on the crystal's structure and ground state.", "The ground state's Fermi level lies about 0.4 eV below a gap of about 0.3 eV, with 2 holes between them for every 28 atoms."]}, "run_times": {"this_property": ["r²SCAN single point with electric field gradients (28 atoms, 6×6×6 k-mesh): 14 s on 16 vCPUs (AMD EPYC).", "r²SCAN single point with electric field gradients (28 atoms, 5×5×5 k-mesh): 23 s on 4 vCPUs (AMD EPYC).", "Together these used 5.3 vCPU-minutes."]}}